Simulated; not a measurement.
{"formula": "Ca2BiInO6", "space_group": "R-3", "property": "lattice thermal conductivity", "of": {"temperature_K": 600}, "method": {"name": "the phonons' Boltzmann equation with three-phonon, four-phonon and isotope scattering, and wave-like tunnelling between branches, on forces from r²SCAN", "program": "The DFT code, phono3py 4.13 and FourPhonon 1.3, with our own scripts for the force constants", "known_error": "In our tests near 300 K, some in PBEsol, crystals that were too anharmonic for this method or had imaginary modes came out at 0.3 to 4 times the measured value."}, "notes": ["The crystal is taken as perfectly ordered, and any mixing of its elements on one kind of site, as in a solid solution, would usually lower the conductivity, and greatly if their masses differ widely.", "Wavevectors q are in the reciprocal axes of the conventional cell.", "The vibrations are calculated without spin–orbit coupling, which can shift them with such heavy atoms.", "The remaining notes are on the crystal's structure and ground state.", "The gap of an oxide of Zn, Cd, In or tetravalent Sn in r²SCAN is often half the real one."], "caution": "Some of these results are doubtful; see the notes after them.", "values": {"conductivity_W_per_m_K": null}, "structure": {"cell": {"a": 5.766, "c": 14.188}, "sites": [["Ca", "6c", 0, 0, 0.2281], ["Bi", "3a", 0, 0, 0], ["In", "3b", 0, 0, 0.5], ["O", "18f", 0.0183, 0.4055, 0.7549]], "relaxed_in": "r²SCAN", "starting_structure": "a calculated one, made by putting other elements into a structure from the Materials Project or the Crystallography Open Database and relaxing it with the learned potential PET-OMat"}, "ground_state": {"method": "r²SCAN", "program": "dft", "energy_above_hull_meV_per_atom": 43, "magnetic_order": "none"}, "notes_on_the_results": {"notes": ["The conductivity isn't settled, since at 600 K the calculated widths of its phonons are on average 22.2% of their frequencies, counting none as over 100%, and we trust this perturbation theory only up to 8%. Without four-phonon scattering, whose calculated rates are unsure once they are so high, the mean width would be 14.6%. The fitted force constants give no imaginary phonon.", "The solution itself came to 1.36 W/(m K), as a mean over directions. That and the figures below may be far off, and count as no values. In our tests, crystals that were too anharmonic mostly came out at 0.4 to 0.9 times their measured conductivities, but CuI at 4 times. The force constants were fitted to the forces in 142 randomly displaced supercells, with Born charges found by perturbation theory with r²SCAN.", "By direction, the solution came to 1.46 W/(m K) in the plane of a and b, and 1.17 along c.", "The heat capacity is 2.88 MJ/(m³ K). In displacements as large as classical thermal motion's, the cubic forces are 23% of the harmonic ones. The strongest bonds set that figure, which says little of a loosely held atom. Over all the modes, most of which carry little heat, the phonons' widths are on average 22.2% of their frequencies, and would be 14.6% without four-phonon scattering. Four-phonon collisions make 24% of the scattering of those that carry the heat.", "Half of the heat is carried by phonons below 65 cm⁻¹, and nine tenths below 444, in a spectrum that reaches 665. Half is carried by free paths of over 2.4 nm, in modes that hold 0.80% of the heat capacity. Half is carried by phonons that are faster than 2.8 km/s, and half by those that live longer than 0.86 ps. These medians follow whichever modes still carry the heat, so more scattering can raise them.", "By frequency, in steps of 100 cm⁻¹ from zero, the shares of the heat are 62, 12, 10, 3, 8 and 6%. By branch, counted from the lowest at each wavevector, the first 6 carry 10, 30, 22, 1, 1 and 2%, and the other 24 together 35%.", "These are the 8 modes with the largest shares of the heat on this mesh of 1,215 wavevectors, each with its number of equivalent wavevectors, its frequency, speed and lifetime, and their joint share: branch 3 at q = (1/9, 0, 0), ×6, 46 cm⁻¹, 6.0 km/s, 5.0 ps, 9.0%; branch 2 at q = (1/9, 0, 0), ×6, 24 cm⁻¹, 3.2 km/s, 14 ps, 6.6%; branch 3 at q = (0, 1/9, 1/5), ×6, 52 cm⁻¹, 5.8 km/s, 2.9 ps, 3.8%; branch 2 at q = (1/9, 0, 1/5), ×6, 28 cm⁻¹, 3.2 km/s, 8.3 ps, 3.2%; branch 1 at q = (1/9, 0, 0), ×6, 23 cm⁻¹, 2.9 km/s, 5.0 ps, 2.0%; branch 3 at q = (1/9, 0, 1/5), ×6, 50 cm⁻¹, 5.5 km/s, 1.5 ps, 1.8%; branch 2 at q = (0, 1/9, 1/5), ×6, 27 cm⁻¹, 3.0 km/s, 4.6 ps, 1.6%; branch 3 at q = (1/9, 1/9, 0), ×6, 78 cm⁻¹, 5.6 km/s, 1.3 ps, 1.3%. The modes nearest Γ also stand for the longer waves that the mesh misses, so their shares, and those of the lowest frequencies, depend on the mesh. The four-phonon rates are sampled at random, so the lifetime and share of a mode that is scattered mostly that way can be far off.", "It would be 16% higher without four-phonon scattering, the same with one isotope of each element, and the same by relaxation times, which treat every collision as resisting the flow. Tunnelling between modes gives 54% of it, or 0.73 W/(m K), which is left out of the shares of the heat above. Our own correction for the longest sound waves, which phono3py's mesh samples poorly, gives 6% of the conductivity. In grains of 100 nm, whose walls scatter every phonon, it is 1.30 W/(m K), or 96% as much. That includes 0.73 W/(m K) of tunnelling, which was calculated again with the walls' scattering added to the modes' widths. Of the heat in those grains, tunnelling aside, half is carried below 78 cm⁻¹ and nine tenths below 454, and the lowest three branches carry 58%. With tunnelling, the conductivity within such a grain is 1.38 W/(m K) along a, 1.38 along b and 1.14 along c. Tunnelling isn't calculated again for the mean values without four-phonon scattering and with one isotope of each element, but is held at 0.73 W/(m K).", "By the fitted force constants, the lowest optical mode at Γ is 108 cm⁻¹, moving the atoms mostly along c, with 61% of its kinetic energy on Ca and 37% on O; and the lowest mode of the waves that double the cell, at q = (0, 1/2, 1), is 53 cm⁻¹, with 41% of its kinetic energy on Bi, 35% on Ca and 19% on O. A mode can be low because its atoms are heavy, so these shares needn't show which atom is held most loosely.", "At 600 K its phonons are strongly damped. Heat then also shifts their frequencies, which is left out, and can change the value by a third or more.", "A separate calculation of its harmonic spectrum, by frozen waves, found no imaginary mode at its own wavevectors.", "The remaining notes are on the crystal's structure and ground state.", "The crystal lies 43 meV per atom above another structure of this formula, one from Alexandria in space group P2_1/c."]}, "run_times": {"this_property": ["Drawing of randomly displaced supercells: 1 s on 4 vCPUs (AMD EPYC).", "r²SCAN single point, 68 runs: from 6 s (50 atoms, 9 k-points) to 14 s (50 atoms, 12 k-points) on 16 vCPUs (AMD EPYC), summing to 10 min.", "r²SCAN single point, 78 runs: from 11 s (30 atoms, 12 k-points) to 27 s (40 atoms, 12 k-points) on 4 vCPUs (AMD EPYC), summing to 23 min.", "r²SCAN DFPT permittivity and Born charges with their ground state (10 atoms, 5×5×5 k-mesh, further k-points of its own for the field's response): 30 s on 16 vCPUs (AMD EPYC).", "phono3py and FourPhonon, phonon Boltzmann transport with three-phonon scattering and randomly sampled four-phonon processes, after a fit of force constants to given forces (10 atoms, 1,215 three-phonon q-points): 4.4 min on 16 vCPUs (AMD EPYC).", "Together these used 5.5 vCPU-hours."]}}